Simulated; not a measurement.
{"subject": "2H-WSe₂ with As on 6.25% of the Se sites (2.0×10²¹ cm⁻³)", "series": ["Dopants on 6.25% of the Se sites of 2H-WSe₂ (2.0×10²¹ cm⁻³)", "As on Se in 2H-WSe₂"], "host": {"name": "2H-WSe₂", "space_group": "P6_3/mmc", "conventional_vectors_ang": {"a": [3.3, 0.0, 0.0], "b": [-1.65, 2.858, 0.0], "c": [0.0, 0.0, 13.151]}, "about": "Its lattice was relaxed beforehand in our DFT code, with r²SCAN+rVV10. It's the bulk layered crystal, and not a monolayer. Where the cell has several layers, only one holds a dopant.", "conduction_edge_at": "0.54 of the way from Γ to K", "valence_edge_at": "Γ"}, "cell": {"about": "One neutral dopant in a periodic cell with the undoped lattice, so the dopants form an ordered array, all of them substitutional, with no pairs, clusters or compensating defects. It doesn't show whether so much can be dissolved, or how much of it would be active in a real sample. In particular, one neutral dopant can't form a negative DX centre by taking another's electron.", "formula": "W8Se15As", "nearest_dopants_apart_ang": 6.6, "vectors_ang": [[6.6, 0.0, 0.0], [3.3, 5.716, 0.0], [0.0, 0.0, 13.151]]}, "structure": {"method": "r²SCAN+rVV10 in VASP 6.6.1 (our patched build), on a k-mesh of 4×4×4, shifted off Γ, with our own optimiser. PBEsol first relaxed 6 starts with no symmetry in a cell of 72 atoms: the dopant on its site, with its neighbours moved out or in, with a bond broken in either of two ways, and shaken. r²SCAN+rVV10 then relaxed the lowest few there, each with the symmetry that it nearly had, and the best once more with no symmetry and a bond stretched. The lowest, and up to three others that might be lower at this concentration, were then relaxed in this cell. A form with less symmetry is taken only if it's lower by about 0.03 eV. In r²SCAN+rVV10, a dopant whose valence differs from the replaced atom's began with a moment, and unless one is given lost it, or was lower without it. A hybrid's own relaxation, which wasn't run, might trap a carrier that this leaves free. On a k-mesh of 6×6×6, shifted off Γ, the best form's forces were large, so it was relaxed again there.", "site": "Se site, beside 3 W", "point_group": "3m", "keeps_the_site's_symmetry": true, "dopant's_move_ang": 0.06, "bonds_ang": ["W 2.531", "W 2.531", "W 2.531"], "the_replaced_atom's_bonds_ang": ["W 2.533", "W 2.533", "W 2.533"], "atoms_near_the_dopant_ang": ["As 0.000 0.000 0.000", "W -1.630 -0.941 1.692", "W 0.000 1.882 1.692", "W 1.630 -0.941 1.692"]}, "lattice_strain": {"method": "r²SCAN+rVV10 in VASP 6.6.1 (our patched build): the doped cell's stress, less the undoped cell's and corrected for the plane waves' cutoff and the forces left on its atoms, over the host's stiffness. This is the strain that would free the cell, to first order, averaged over the dopant's orientations. It includes the free carriers' own effect. The bands below are at the undoped lattice, and the gap's further change is the undoped host's under this strain, in r²SCAN+rVV10.", "known_error": "Against measured lattices, for 17 dopants in Si, Ge, diamond, GaAs, GaSb and two oxides, the median error in the strain over the dopants' density was 0.25 Å³, or 9%, with every sign right, which passed our check. In those oxides, Nb's in SrTiO₃ was 1% too large, and Sn's in In₂O₃ 37% too small. It has no layered host. ", "mean_linear_strain_percent": -0.232, "by_axis_percent": {"across c": 0.244, "along c": -1.186}, "linear_strain_over_the_dopants'_density_ang3": -1.15, "gap's_further_change_eV": -0.059}, "bands": {"method": "Each method is a self-consistent run in VASP 6.6.1 (our patched build) on the structure above, with a Gaussian smearing of 0.08 eV and no spin–orbit coupling. Our own script unfolds its orbitals by projecting them on the host's Bloch states. A doped cell's band edge is where most of the weight of the host's edge state has gone, so the dopant's own states may lie in the gap beyond it. Where the dopant splits degenerate states, an edge or valley is the mean of those that fold onto one k-point of the cell. Changes are from the same cell with no dopant, and an edge's own shift is against the mean potential at the cores of the host's atoms beyond the dopant's neighbours. A share on an atom is that of the weight within all the atoms' spheres. Carriers count as free where over half of their orbital (or 35%, if that gives a whole number of them) lies on the host's few states nearest the edge, or nearly all on its nearest dozen, and the edge itself holds some. Two filled orbitals that share one such state evenly count as one. The plane waves reach 330 eV, with the PAW files As_GW, Se_GW and W_sv. The undoped host's Fermi surface for that many carriers comes from fine k-meshes of its primitive cell, in the same method, at 0 K, and gives the rigid bands' values. The unfolded band's shift and slope at 4 pairs of k-points then give the values with the dopant, and those with the same carriers in a uniform background in its place. Those points lie away from the array's Bragg planes, on HSE06's surface for the nearest of 0.5, 1, 2 or 3 carriers in the cell. An ordered array also slows an orbital just by mixing in the host's states that it folds nearby, as a random alloy wouldn't. So the slope is divided by that which the same mixture of up to 14 of the nearest would have in the rigid bands. The Fermi level and the edges keep the array's repulsion between those states, except among nearly level ones, whose mean is taken. The optical mass is ne²/ε₀ωp², with ωp unscreened, so a measured plasma edge lies lower by about √ε∞. It has no enhancement by phonons. None of these functionals has the carriers' dynamical screening, which narrows a real doped crystal's gap, and only the hybrid has part of their exchange.", "known_error": "The masses missed our check against measured plasma energies: for 10 pairs of host and dopant, HSE06's median error was 32%, and the meta-GGAs' 19 to 34%. In HSE06, Mo in In₂O₃ got no mass, and counts as a miss. P in Ge was within 1%, Sn in In₂O₃ about 10% too light, C in GaAs 45% too heavy, and Nb in SrTiO₃ 65% too light. Two labs' masses for Al in ZnO themselves differ by a factor of 1.8. The rise of the absorption edge, or of the Fermi level over the valence edge, missed our check: for 10 donors in oxides and GaN, HSE06's was always above the measured one, by a median of 0.24 eV, or 82%, and the meta-GGAs' by 0.23 to 0.29 eV. It had the right order in 39 of the 41 pairs of one lab's samples that differ by over 0.05 eV. The gap's narrowing by carriers missed our check: for Si in β-Ga₂O₃ and Zn in GaAs, HSE06 gave only about 12% of that inferred from measurements, and the meta-GGAs about 5%. In our tests on F in ZnO and Al in Si, a cutoff of 620 eV with finer grids moved the meta-GGAs' change of gap, Fermi level and mass by at most 1%. For Al in 54 atoms of Si, a finer k-mesh moved HSE06's by 3%, 1% and under 1%. The array's shape matters. For 147 dopants in two shapes of cell, scaled to one concentration, r²SCAN's change of gap differed by a median of 0.012 eV (28% of it), and for one in ten by over 0.04 eV, or more than its own size. Between two shapes of cell, for 120 donors and acceptors in r²SCAN, the dopant's effect on the Fermi level differed by a median of 0.006 eV (2% of its depth), and for one in ten by over 0.04 eV (9%). Its effect on the mass differed by under 4% of the mass for nine in ten. ", "HSE06, a screened hybrid": {"k_mesh": "3×3×3, through Γ", "spin": "It was started with a moment, and the array's moments are all parallel. An edge's level is the two spins' mean.", "outcome": "Each dopant gives 1 free hole to the host's valence band, or 2.0×10²¹ cm⁻³.", "moment_bohr_magnetons": {"in_the_dopant's_sphere": 0.04, "in_its_neighbours'": 0.17}, "undoped_gap_eV": 1.496, "gap_change_eV": -0.241, "conduction_edge": {"shift_eV": 0.069, "weight_kept_percent": 97, "on_the_dopant_percent": 0.8, "minority_spin_over_majority_eV": 0.016}, "valence_edge": {"shift_eV": 0.31, "weight_kept_percent": 83, "on_the_dopant_percent": 8.7, "split_in_the_minority_spin_between": [{"shift_eV": -0.703, "weight_percent": 16}, {"shift_eV": 0.402, "weight_percent": 83}], "minority_spin_over_majority_eV": 0.183}, "next_valleys": [{"band": "conduction", "at": "0.25 of the way from K to H", "from_the_edge_when_undoped_eV": 0.259, "change_eV": -0.023}, {"band": "valence", "at": "K", "from_the_edge_when_undoped_eV": 0.192, "change_eV": 0.159}], "free_holes": {"with_the_dopant": {"optical_mass_in_electron_masses": 0.765, "unscreened_plasma_energy_eV": 1.91}, "undoped_in_a_uniform_background": {"gap_change_eV": -0.036, "fermi_level_below_the_valence_edge_eV": 0.478, "optical_mass_in_electron_masses": 0.791, "unscreened_plasma_energy_eV": 1.87}, "undoped_with_rigid_bands": {"fermi_level_below_the_valence_edge_eV": 0.462, "optical_mass_in_electron_masses": 0.831, "optical_mass_by_axis": {"across c": 0.685, "along c": 1.45}, "unscreened_plasma_energy_eV": 1.83, "states_at_the_fermi_level_per_eV_cm3": 1.1e+22}}, "band_at_the_fermi_surface": {"slope_over_the_undoped_band's": 1.09, "at_each_pair_of_k_points": [1.01, 1.01, 1.14, 1.15], "with_only_the_seven_nearest_put_down_to_the_array": 1.08, "with_the_array's_own_slowing": 0.94, "weight_kept_percent": 81, "on_the_dopant_percent": 7.4, "mostly_in_its_shell": "p", "on_the_replaced_atom_when_undoped_percent": 1.6}, "notes": ["It's given no Fermi level with the dopant, since in such layered cells the sampled k-points often disagree with the cell's own k-mesh. Its mass rests on the same points, and so is uncertain."]}, "r²SCAN, a meta-GGA": {"k_mesh": "6×6×6, shifted off Γ", "spin": "It was started with a moment, and lost it.", "outcome": "Each dopant gives 1 free hole to the host's valence band, or 2.0×10²¹ cm⁻³.", "undoped_gap_eV": 1.136, "gap_change_eV": -0.152, "conduction_edge": {"shift_eV": 0.064, "weight_kept_percent": 96, "on_the_dopant_percent": 0.7}, "valence_edge": {"shift_eV": 0.216, "weight_kept_percent": 88, "on_the_dopant_percent": 8.2, "split_between": [{"shift_eV": -0.693, "weight_percent": 10}, {"shift_eV": 0.216, "weight_percent": 88}]}, "next_valleys": [{"band": "conduction", "at": "0.25 of the way from K to H", "from_the_edge_when_undoped_eV": 0.255, "change_eV": -0.012}, {"band": "valence", "at": "K", "from_the_edge_when_undoped_eV": 0.225, "change_eV": 0.11}], "free_holes": {"with_the_dopant": {"optical_mass_in_electron_masses": 0.917, "unscreened_plasma_energy_eV": 1.74}, "undoped_in_a_uniform_background": {"gap_change_eV": 0.015, "fermi_level_below_the_valence_edge_eV": 0.461, "optical_mass_in_electron_masses": 0.904, "unscreened_plasma_energy_eV": 1.75}, "undoped_with_rigid_bands": {"fermi_level_below_the_valence_edge_eV": 0.456, "optical_mass_in_electron_masses": 0.897, "optical_mass_by_axis": {"across c": 0.758, "along c": 1.41}, "unscreened_plasma_energy_eV": 1.76, "states_at_the_fermi_level_per_eV_cm3": 1.2e+22}, "rigid_bands'_change_with_spin_orbit_coupling": {"fermi_level's_depth_eV": -0.028, "optical_mass_percent": 9}}, "band_at_the_fermi_surface": {"slope_over_the_undoped_band's": 0.98, "at_each_pair_of_k_points": [0.89, 0.82, 1.06, 1.07], "with_only_the_seven_nearest_put_down_to_the_array": 0.97, "with_the_array's_own_slowing": 0.84, "weight_kept_percent": 82, "on_the_dopant_percent": 7.4, "mostly_in_its_shell": "p", "on_the_replaced_atom_when_undoped_percent": 1.5}, "notes": ["It's given no Fermi level with the dopant, since in such layered cells the sampled k-points often disagree with the cell's own k-mesh. Its mass rests on the same points, and so is uncertain.", "It may also have a state with a moment, as another method does. Their energies weren't compared."]}, "TASK, a meta-GGA made for band gaps": {"k_mesh": "6×6×6, shifted off Γ", "spin": "It was started with a moment, and lost it.", "outcome": "Each dopant gives 1 free hole to the host's valence band, or 2.0×10²¹ cm⁻³.", "undoped_gap_eV": 1.395, "gap_change_eV": -0.178, "conduction_edge": {"shift_eV": 0.061, "weight_kept_percent": 95, "on_the_dopant_percent": 0.5}, "valence_edge": {"shift_eV": 0.24, "weight_kept_percent": 88, "on_the_dopant_percent": 8.1, "split_between": [{"shift_eV": -0.728, "weight_percent": 11}, {"shift_eV": 0.248, "weight_percent": 88}]}, "next_valleys": [{"band": "conduction", "at": "0.25 of the way from K to H", "from_the_edge_when_undoped_eV": 0.096, "change_eV": -0.001}, {"band": "valence", "at": "K", "from_the_edge_when_undoped_eV": 0.222, "change_eV": 0.125}], "free_holes": {"with_the_dopant": {"optical_mass_in_electron_masses": 0.832, "unscreened_plasma_energy_eV": 1.83}, "undoped_in_a_uniform_background": {"gap_change_eV": 0.008, "fermi_level_below_the_valence_edge_eV": 0.468, "optical_mass_in_electron_masses": 0.865, "unscreened_plasma_energy_eV": 1.79}, "undoped_with_rigid_bands": {"fermi_level_below_the_valence_edge_eV": 0.46, "optical_mass_in_electron_masses": 0.86, "optical_mass_by_axis": {"across c": 0.705, "along c": 1.53}, "unscreened_plasma_energy_eV": 1.8, "states_at_the_fermi_level_per_eV_cm3": 1.1e+22}}, "band_at_the_fermi_surface": {"slope_over_the_undoped_band's": 1.03, "at_each_pair_of_k_points": [0.96, 0.98, 1.08, 1.08], "with_only_the_seven_nearest_put_down_to_the_array": 1.03, "with_the_array's_own_slowing": 0.91, "weight_kept_percent": 85, "on_the_dopant_percent": 6.8, "mostly_in_its_shell": "p", "on_the_replaced_atom_when_undoped_percent": 1.5}, "notes": ["It's given no Fermi level with the dopant, since in such layered cells the sampled k-points often disagree with the cell's own k-mesh. Its mass rests on the same points, and so is uncertain.", "It may also have a state with a moment, as another method does. Their energies weren't compared."]}, "LAK, a meta-GGA made for gaps and bonding": {"k_mesh": "6×6×6, shifted off Γ", "spin": "It was started with a moment, and the array's moments are all parallel. An edge's level is the two spins' mean.", "outcome": "Each dopant gives 1 free hole to the host's valence band, or 2.0×10²¹ cm⁻³.", "undoped_gap_eV": 1.201, "gap_change_eV": -0.156, "conduction_edge": {"shift_eV": 0.068, "weight_kept_percent": 96, "on_the_dopant_percent": 0.7, "minority_spin_over_majority_eV": 0.016}, "valence_edge": {"shift_eV": 0.224, "weight_kept_percent": 88, "on_the_dopant_percent": 7.8, "split_in_the_minority_spin_between": [{"shift_eV": -0.74, "weight_percent": 11}, {"shift_eV": 0.252, "weight_percent": 88}], "minority_spin_over_majority_eV": 0.055}, "next_valleys": [{"band": "conduction", "at": "0.25 of the way from K to H", "from_the_edge_when_undoped_eV": 0.263, "change_eV": -0.011}, {"band": "valence", "at": "K", "from_the_edge_when_undoped_eV": 0.223, "change_eV": 0.113}], "free_holes": {"with_the_dopant": {"optical_mass_in_electron_masses": 0.921, "unscreened_plasma_energy_eV": 1.74}, "undoped_in_a_uniform_background": {"gap_change_eV": 0.001, "fermi_level_below_the_valence_edge_eV": 0.478, "optical_mass_in_electron_masses": 0.877, "unscreened_plasma_energy_eV": 1.78}, "undoped_with_rigid_bands": {"fermi_level_below_the_valence_edge_eV": 0.466, "optical_mass_in_electron_masses": 0.872, "optical_mass_by_axis": {"across c": 0.735, "along c": 1.39}, "unscreened_plasma_energy_eV": 1.79, "states_at_the_fermi_level_per_eV_cm3": 1.1e+22}}, "band_at_the_fermi_surface": {"slope_over_the_undoped_band's": 0.96, "at_each_pair_of_k_points": [0.89, 0.75, 1.05, 1.06], "with_only_the_seven_nearest_put_down_to_the_array": 0.95, "with_the_array's_own_slowing": 0.83, "weight_kept_percent": 83, "on_the_dopant_percent": 7.0, "mostly_in_its_shell": "p", "on_the_replaced_atom_when_undoped_percent": 1.6}, "notes": ["It's given no Fermi level with the dopant, since in such layered cells the sampled k-points often disagree with the cell's own k-mesh. Its mass rests on the same points, and so is uncertain."]}}, "run_times": ["PBEsol relaxation of a doped cell in VASP, 6 runs (72 atoms): 374 to 1,446 s each on 8 vCPUs (AMD EPYC, Intel Xeon).", "r²SCAN+rVV10 relaxation of a doped cell in VASP, 3 runs (24 to 72 atoms): 938 to 2,077 s each on 32 vCPUs (AMD EPYC, Intel Xeon).", "r²SCAN+rVV10 relaxation of a doped cell in VASP (24 atoms): 705 s on 8 vCPUs (Intel Xeon).", "r²SCAN bands of the doped cell in VASP (24 atoms): 408 s on 16 vCPUs (Intel Xeon).", "r²SCAN+rVV10 relaxation of a doped cell in VASP (24 atoms): 238 s on 16 vCPUs (Intel Xeon).", "r²SCAN+rVV10 stress of the doped cell in VASP, 2 runs (24 atoms): 728 to 980 s each on 16 vCPUs (AMD EPYC, Intel Xeon).", "r²SCAN+rVV10 stress of the undoped cell in VASP (24 atoms): 367 s on 16 vCPUs (Intel Xeon).", "r²SCAN bands of the doped cell in VASP (24 atoms): 443 s on 32 vCPUs (AMD EPYC).", "r²SCAN bands of the undoped cell in VASP (24 atoms): 272 s on 16 vCPUs (AMD EPYC).", "r²SCAN bands of the undoped cell with carriers in a uniform background in VASP (24 atoms): 308 s on 16 vCPUs (AMD EPYC).", "TASK bands of the doped cell in VASP (24 atoms): 381 s on 32 vCPUs (AMD EPYC).", "TASK bands of the undoped cell in VASP (24 atoms): 290 s on 16 vCPUs (Intel Xeon).", "TASK bands of the undoped cell with carriers in a uniform background in VASP (24 atoms): 294 s on 16 vCPUs (Intel Xeon).", "LAK bands of the doped cell in VASP (24 atoms): 352 s on 32 vCPUs (Intel Xeon).", "LAK bands of the undoped cell in VASP (24 atoms): 237 s on 16 vCPUs (Intel Xeon).", "LAK bands of the undoped cell with carriers in a uniform background in VASP (24 atoms): 289 s on 16 vCPUs (AMD EPYC).", "HSE06 bands of the doped cell in VASP (24 atoms): 5,497 s on 32 vCPUs (AMD EPYC).", "HSE06 bands of the undoped cell in VASP (24 atoms): 2,106 s on 32 vCPUs (Intel Xeon).", "HSE06 bands of the undoped cell with carriers in a uniform background in VASP (24 atoms): 2,624 s on 32 vCPUs (AMD EPYC)."]}